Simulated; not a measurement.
{"formula": "W2Fe21P6", "space_group": "Fm-3m", "property": "band gap", "method": {"name": "HSE06, without phonons or spin–orbit coupling", "program": "dft", "known_error": "In our tests HSE06 closed several narrow gaps, of up to 0.3 eV, and an optical one of 0.75 eV. A zero can also be false where the real crystal has a lower symmetry."}, "notes": ["The run keeps the crystal's symmetry, so it could miss a gap that needs orbitals or charges to order.", "The remaining notes are on the crystal's structure and ground state.", "r²SCAN puts the magnetic metals Cr, Fe and Co too low in energy beside many of their compounds, so one that has been made can seem unstable, most of all where that element is among its competing phases.", "r²SCAN can give a metal moments that are too large, or that the real one lacks, and can choose the wrong order."], "caution": "Some of these results are doubtful; see the notes after them.", "values": {"band_gap_eV": 0.0}, "structure": {"cell": {"a": 11.041}, "sites": [["W", "8c", 0.25, 0.25, 0.25], ["Fe", "4a", 0, 0, 0], ["Fe", "32f", 0.376, 0.376, 0.376], ["Fe", "48h", 0, 0.173, 0.173], ["P", "24e", 0.2813, 0, 0]], "relaxed_in": "r²SCAN", "starting_structure": "a calculated one from the Alexandria database"}, "ground_state": {"method": "r²SCAN", "program": "dft", "energy_above_hull_meV_per_atom": 83, "band_gap_eV": 0.0, "band_gap_with_spin_orbit_eV": 0.0, "magnetic_order": "ferromagnetic"}, "notes_on_the_results": {"notes": ["Neither spin has a gap at the Fermi level in HSE06.", "The moments change markedly in HSE06: one on Fe is 2.24 μB, against 1.02 μB in r²SCAN.", "In a metal a hybrid usually overstates the moments of d electrons, so the larger moment needn't be the right one."]}, "run_times": {"this_property": ["HSE06 single point with band energies (29 atoms, 4×4×4 k-mesh, bands at 2 k-points, spin-polarised): 3.9 min on 32 vCPUs (Intel Xeon).", "HSE06 single point (29 atoms, 4×4×4 k-mesh, spin-polarised): 5.0 min on 16 vCPUs (Intel Xeon).", "Together these used 3.4 vCPU-hours."]}}